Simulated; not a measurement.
{"formula": "C8H6N2S6", "space_group": "P2_1/c", "property": "spin–orbit splittings at the band edges", "method": {"name": "r²SCAN with spin–orbit coupling", "program": "dft", "known_error": "In our tests on 11 semiconductors with no atom heavier than tellurium, r²SCAN's split-off energies were typically 5% under the measured ones (in Carrier and Wei, arXiv:cond-mat/0403409), while its gaps are usually too narrow, and its spin splittings have had only one test against measurement (Sakano et al., arXiv:1205.3005)."}, "notes": ["The bands, and so the gap, were made self-consistent with spin–orbit coupling, with no atom moved.", "The crystal has an inversion, which with time reversal keeps every level twofold, so no band's spins are split.", "Coordinates of k are in the reciprocal axes of the conventional cell."], "caution": "The crystal's structure or ground state is in some doubt; see the notes after the results.", "values": {"r²SCAN_gap_without_the_coupling_eV": 0.62, "r²SCAN_gap_with_the_coupling_eV": 0.62, "valence_top_at": "zone-boundary point k = (0.5, 0, 0)", "conduction_bottom_at": "Γ", "valence_spin_splitting_meV": 0, "valence_spin_splitting_coefficient_α_eV_Å": 0, "conduction_spin_splitting_meV": 0, "conduction_spin_splitting_coefficient_α_eV_Å": 0}, "structure": {"cell": {"a": 3.989, "b": 9.927, "c": 14.789, "beta": 95.4}, "sites": [["C", "4e", 0.0181, 0.1851, 0.4629], ["C", "4e", 0.0478, 0.0398, 0.4653], ["C", "4e", 0.1404, 0.1183, 0.8698], ["C", "4e", 0.2609, 0.1455, 0.3285], ["H", "4e", 0.1175, 0.5804, 0.6367], ["H", "4e", 0.2571, 0.1002, 0.8075], ["H", "4e", 0.2801, 0.0682, 0.9272], ["N", "4e", 0.1402, 0.2375, 0.3864], ["S", "4e", 0.1388, 0.7218, 0.4587], ["S", "4e", 0.2195, 0.5194, 0.8691], ["S", "4e", 0.4268, 0.1767, 0.2332]], "relaxed_in": "r²SCAN+rVV10", "starting_structure": "a measured one from the Crystallography Open Database"}, "ground_state": {"method": "r²SCAN+rVV10", "program": "dft", "energy_above_hull_meV_per_atom": 220, "magnetic_order": "none"}, "notes_on_the_results": {"notes": ["Without the coupling, neither edge is a threefold level that lies clear of the other bands, so no split-off energy is given.", "The remaining notes are on the crystal's structure and ground state.", "In our tests on crystals of molecules, so narrow a gap in r²SCAN+rVV10 was typically 25 to 40% narrower than HSE06's, which may itself be too narrow."]}, "run_times": {"this_property": ["r²SCAN single point, 2 runs (44 atoms): 6 s (20 k-points) and 11 s (72 k-points) on 16 vCPUs (AMD EPYC).", "r²SCAN single point with band energies, 3 runs (44 atoms, 48 k-points): from 11 s (bands at 11 k-points) to 20 s (bands at 104 k-points) on 16 vCPUs (AMD EPYC), summing to 49 s.", "r²SCAN+SOC single point with band energies (44 atoms, 36 k-points, with a search for the band edges over many further k-points): 25 s on 16 vCPUs (AMD EPYC).", "Together these used 24 vCPU-minutes."]}}